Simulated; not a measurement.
{"formula": "Sc2W2C3", "space_group": "C2/m", "property": "orbital make-up of the electronic states", "method": {"name": "r²SCAN, with Löwdin's projections of the states", "program": "our DFT code", "known_error": "In our tests on 61 crystals, our DFT code and VASP agreed within 0.05 eV on a centre and 1 point on a share nine times in ten, but another choice of orbitals often changes a share by 10 to 60% of itself, and typically moves a centre by 0.1 eV, or by 0.3 for an early metal's d and 0.7 for a metal's p."}, "notes": ["Our DFT code projects the states on free atoms' orbitals, made orthogonal by Löwdin's method, and our own script averages over energy, so counts and shares are approximate.", "A shell's centre is the mean energy of the middle 80% of its filled states, over all its element's atoms, and its marks are the means around their 10% and 90% points. Its count includes its share of the bonds, so a formally empty shell has one too.", "Energies are from the Fermi level, and states are counted down to −17 eV. A shell may have gaps between its marks, so its centre is a mean and needn't be a level. Weight in a distant band can pull a mark far out, and the centre too.", "Densities of states are of both spins, and are converged to about 5%, except beside narrow peaks and in dips. Those at the Fermi level are averaged over about 0.1 eV, so beside a steep edge they take in its tail.", "The rest of the states lies in shells that aren't named, such as most elements' outer s, or in no orbital, as between the atoms. Most metals' empty p shells aren't projected on, so their neighbours' counts and shares take in part of that weight.", "The d shell of Sc is wide enough to take in part of the neighbours' states, so its weight in the filled states and at the Fermi level can be too high.", "These states are calculated without spin–orbit coupling, which would split W 5d."], "caution": "The crystal's structure or ground state is in some doubt; see the notes after the results.", "structure": {"cell": {"a": 11.106, "b": 3.255, "c": 5.433, "beta": 111.76}, "sites": [["Sc", "4i", 0.3792, 0, 0.6881], ["W", "4i", 0.1426, 0, 0.8529], ["C", "2a", 0, 0, 0], ["C", "4i", 0.2703, 0, 0.255]], "relaxed_in": "r²SCAN", "starting_structure": "a guess, made by putting other elements into a structure that a learned potential had relaxed, and scaling its cell"}, "values": {"filled_shells": {"Sc 3d": {"electrons_per_atom": 1.8, "centre_eV": -2.84, "lower_mark_eV": null, "upper_mark_eV": -0.6}, "W 5d": {"electrons_per_atom": 4.8, "centre_eV": -3.77, "lower_mark_eV": null, "upper_mark_eV": -0.9}, "C 2p": {"electrons_per_atom": 3.3, "centre_eV": -4.18, "lower_mark_eV": -6.1, "upper_mark_eV": -1.9}}, "states_at_the_fermi_level_per_eV_per_atom": 0.28, "mean_states_per_eV_per_atom_in_ranges_from_the_fermi_level": {"−1.5 to 0 eV": 0.4, "−0.3 to 0 eV": 0.28, "0 to 0.3 eV": 0.29, "0 to 1.5 eV": 0.37}, "shares_at_the_fermi_level_percent": {"W 5d": 48, "Sc 3d": 29, "C 2p": 18, "the rest": 5}, "states_at_the_fermi_level_per_eV_per_atom_of_its_element": {"Sc 3d": 0.28, "W 5d": 0.47, "C 2p": 0.12}}, "ground_state": {"method": "r²SCAN", "program": "our DFT code", "energy_above_hull_meV_per_atom": 57, "magnetic_order": "none"}, "notes_on_the_results": {"notes": ["Part of Sc 3d lies far down, among the s bands, which pull its lower mark down to −8.4 eV, so that isn't given as a value.", "Part of W 5d lies far down, among the s bands, which pull its lower mark down to −8.8 eV, so that isn't given as a value.", "Within 1.5 eV of the Fermi level the density of states, per eV and atom and averaged over about 0.1 eV, is highest (0.69) at −1.45 eV. It stays above half of that from −2.08 to −0.68 eV, which reaches beyond those 1.5 eV. Within 1.5 eV of the Fermi level it is lowest (0.22) at −0.35 eV.", "The remaining notes are on the crystal's structure and ground state.", "The crystal lies 57 meV per atom above another structure of this formula, one from OQMD in space group C2/m too but with its atoms arranged differently."]}, "run_times": {"this_property": ["Our DFT code, r²SCAN single point with density of states (7 atoms, 847 k-points, 5,733-point k-mesh for the density of states): 22 s on 16 vCPUs (AMD EPYC)."]}}